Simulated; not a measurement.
{"formula": "Sr2TiO(PO4)2", "space_group": "Cc", "property": "point defect", "of": {"defect": "Co on Ti's site"}, "method": {"name": "r²SCAN supercell at one k-point, searched from several starting structures in PBEsol, corrected for its size, and set against HSE06's band edges", "program": "VASP 6.6.1, with our DFT code for the band edges and the permittivity, and pydefect 0.10.1 for the correction", "known_error": "Twenty-nine levels of Ti to Cu, nearly all in tetrahedral semiconductors, were 0.2 eV from measured ones on average, but both in gaps of over 3.5 eV were 0.8 too high; formation energies were 0.5 eV off for Schottky and Frenkel pairs, nearly all in halides, and a like calculation of neutral oxygen vacancies was 0.8 eV off."}, "notes": ["Charges from +3 to −3 were calculated, in a supercell of 84 atoms whose images lie 9.8 Å apart. There, at one mean-value k-point, away from Γ, VASP relaxed 34 defect structures with PBEsol, and then, with r²SCAN, the best at each charge that the defect held. A relaxation stops, often at its first step in the second functional, once it is predicted to gain under 4 meV more in the first or 8 meV in the second, and that gain is counted. One that runs out of steps may have up to 50 meV left. The size correction (after Kumagai and Oba) uses a static permittivity of 12 to 22 by axis.", "Only the nearest neighbours are listed, so longer bonds may be left out.", "The remaining notes are on the crystal's structure and ground state.", "In a wide-gap oxide of Ti, V, Nb, Ta, Mo or W, the gap in r²SCAN is typically 0 to 15% below the measured edge of absorption, by our tests."], "caution": "Some of these results are doubtful; see the notes after them.", "structure": {"cell": {"a": 7.376, "b": 15.866, "c": 6.767, "beta": 120.54}, "sites": [["Sr", "4a", -0.0018, 0.0444, -0.0021], ["Sr", "4a", 0, 0.3758, 0.5], ["Ti", "4a", 0.2342, 0.2474, 0.2357], ["P", "4a", -0.0007, 0.1626, 0.5003], ["P", "4a", -0.0006, 0.4236, 0.0001], ["O", "4a", 0.0017, 0.2075, 0.0037], ["O", "4a", 0.11, 0.1068, 0.7135], ["O", "4a", 0.1219, 0.3643, 0.214], ["O", "4a", 0.1563, 0.2224, 0.4769], ["O", "4a", 0.1628, 0.4769, 0.9858], ["O", "4a", 0.3371, 0.0233, 0.5168], ["O", "4a", 0.3433, 0.2771, 0.0221], ["O", "4a", 0.3774, 0.1349, 0.2853], ["O", "4a", 0.3889, 0.3935, 0.7876]], "relaxed_in": "r²SCAN", "starting_structure": "a calculated one from the Materials Project"}, "values": {"stable_charges": null, "transition_levels": null, "formation_energy_with_fermi_level_at_valence_band_top_eV": null, "formation_energy_with_fermi_level_in_mid_gap_eV": null}, "ground_state": {"method": "r²SCAN", "program": "our DFT code", "energy_above_hull_meV_per_atom": 0, "magnetic_order": "none"}, "notes_on_the_results": {"notes": ["The band edges are HSE06's, by our DFT code, 4.5 eV apart. Aligned by the mean electrostatic potential, HSE06's valence-band top lies 0.79 eV below r²SCAN's, and its conduction-band bottom 0.48 eV above r²SCAN's, whose gap is 3.26 eV with the supercell's settings. Unless it is said below, a deep level stays put while those edges move, so its depth changes by that edge's shift.", "The defect's levels aren't settled, since at a charge of −3 a run didn't finish or didn't settle.", "The study goes on without counting those runs of the defect, so none of the numbers below is settled. As the Fermi level rises through the gap, the defect's charge goes from +2 to +1, then 0, then −1, then −2. (+2/+1) lies 0.79 eV above the valence-band top and 3.75 eV below the conduction-band bottom. (+1/0) lies 1.17 eV above the valence-band top and 3.36 eV below the conduction-band bottom. (0/−1) lies 1.96 eV above the valence-band top and 2.57 eV below the conduction-band bottom. (−1/−2) lies 2.86 eV above the valence-band top and 1.68 eV below the conduction-band bottom.", "At a charge of −1, with four unpaired electrons and 79% of the atoms' spin on one Co, it has 6 O at 1.83 to 2.15 Å, where Ti had 6 O at 1.75 to 2.03 Å. At a charge of −2, with three unpaired electrons and 90% of the atoms' spin on one Co, it has 6 O at 1.95 to 2.21 Å, where Ti had 6 O at 1.75 to 2.03 Å. At a charge of 0, with three unpaired electrons and 76% of the atoms' spin on one Co, it has 6 O at 1.72 to 2.15 Å, where Ti had 6 O at 1.75 to 2.03 Å. At a charge of +1, with two unpaired electrons and 52% of the atoms' spin on one Co, it has 6 O at 1.71 to 2.01 Å, where Ti had 6 O at 1.75 to 2.03 Å. At a charge of +2, with three unpaired electrons and 84% of the atoms' spin on one Co and two O, it has 6 O at 1.74 to 1.99 Å, where Ti had 6 O at 1.75 to 2.03 Å.", "Formation energy, not settled: 0.92 eV with the Fermi level in mid-gap (−0.73 eV at the valence-band top and −3.02 eV at the conduction-band bottom), under the conditions of growth that favour the defect most, with chemical potentials, counted from the elements at 0 K, of −1.72 eV for Co and −7.96 eV for Ti, in equilibrium with O₂ gas at 1000 K and 1 bar, solid Co₃O₄ from the Materials Project and solid Sr₂P₂O₇ from the Materials Project. Where the energy is below zero, the defect would form until it had moved the Fermi level.", "At a charge of 0 the defect can capture an electron from the conduction-band bottom, which frees 2.57 eV. Its luminescence isn't settled, since its levels aren't, so these numbers are only for information. The atoms then move, by 1.7 amu^½ Å in mass-weighted distance, and give 1.25 eV to phonons, so the emission peaks at 1.32 eV. Of that relaxation, 0.45 eV is the correction for the cell's size, mostly for the ions' polarisation beyond it. The motion and its forces are only those within the cell. By the forces that set off that motion, the phonons' mean energy is 85 meV, and so the Huang–Rhys factor is 15. That makes the band 0.77 eV wide at half its height in the cold, and 0.80 eV at 300 K. The two states' parabolas cross 0.35 eV up, which is the classical barrier to capture without light. Any error in HSE06's gap passes into these energies.", "At a charge of −3 at least one starting structure didn't settle, or rearranged the whole cell, and is left out. Where Co has a partly filled d or f shell, its levels are less sure, since r²SCAN misplaces such a shell."]}, "run_times": {"this_property": ["Our DFT code, r²SCAN single point (28 atoms, 36 k-points): 34 s on 4 vCPUs (Intel Xeon).", "Our DFT code, r²SCAN single point (28 atoms, 120 k-points): 10 s on 16 vCPUs (AMD EPYC).", "Our DFT code, HSE06 single point with band energies (28 atoms, 20 k-points, bands at 1 k-point): 56 s on 16 vCPUs (AMD EPYC).", "Our DFT code, r²SCAN single point with band energies (28 atoms, 60 k-points, bands at 4 k-points): 17 s on 16 vCPUs (Intel Xeon).", "Our DFT code, r²SCAN DFPT Γ-point phonons, permittivity and Born charges with their ground state (28 atoms, 36 k-points, further k-points of its own for the field's response): 4.5 min on 16 vCPUs (Intel Xeon).", "pydefect, finite-size charge corrections, 40 runs: 1 to 4 s each on 4 vCPUs, summing to 1.8 min.", "Its runs, timed or not, include those on the perfect crystal, and any on an element, but not those behind its hull of competing phases."]}}